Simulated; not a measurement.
{"formula": "RbTiF4", "space_group": "P4/mbm", "property": "effective masses", "method": {"name": "r²SCAN+U without spin–orbit coupling or phonons, as the bare bands' conductivity masses, averaged over each edge's carriers at 300 K", "program": "The DFT code and BoltzTraP2 26.3.1"}, "notes": ["A carrier's mass is the harmonic mean over directions.", "The distance to the next band is the least at one k-point, among the states within 0.1 eV of the edge.", "The moments are held in their order, which a real crystal may have lost at 300 K. Another order, even of nearly the same energy, can halve or double a heavy mass.", "Values are capped at 50 mₑ. A heavier mass is only rough, and the interpolation's noise can make it far too light.", "These masses can depend strongly on the U, and with the same U two codes differed by a quarter in one of our tests. Real carriers in such a crystal may hop as small polarons, which are left out.", "The remaining notes are on the crystal's structure and ground state.", "In our tests on five chlorides and bromides, the gap in r²SCAN with a U was up to 1.5 eV too narrow. We have tested no fluoride, whose gap may be several eV too narrow.", "r²SCAN+U can choose the wrong magnetic order, or give one to a crystal that really has none.", "A U can give moments to a compound with one d electron that really has none, as it does the metal SrVO₃, and VO₂, whose ions really pair."], "caution": "Some of these results are doubtful; see the notes after them.", "structure": {"cell": {"a": 5.474, "c": 6.444}, "sites": [["Rb", "2c", 0, 0.5, 0.5], ["Ti", "2a", 0, 0, 0], ["F", "4e", 0, 0, 0.2956], ["F", "4g", 0.1792, 0.6792, 0]], "relaxed_in": "r²SCAN+U (U = 1.4 eV on Ti)", "starting_structure": "a calculated one from the Alexandria database"}, "values": {"electron_mass_mₑ": 15, "electron_masses_by_direction_mₑ": {"in the ab plane": 13, "along c": 23}, "electron_density_of_states_mass_mₑ": 27, "effective_density_of_conduction_states_at_300_K_per_cm3": 3.6e+21, "conduction_bottom_at": "Z", "distance_to_the_next_conduction_band_of_its_spin_eV": 0.0, "hole_mass_mₑ": 23, "hole_masses_by_direction_mₑ": {"in the ab plane": 16, "along c": "over 50"}, "hole_density_of_states_mass_mₑ": 31, "effective_density_of_valence_states_at_300_K_per_cm3": 4.4e+21, "valence_top_at": "R", "distance_to_the_next_valence_band_of_its_spin_eV": "over 3"}, "ground_state": {"method": "r²SCAN+U", "program": "dft", "energy_above_hull_meV_per_atom": 15, "magnetic_order": "antiferromagnetic"}, "notes_on_the_results": {"notes": ["Two bands of one spin meet at the conduction bottom, to within 5 meV.", "Holes, whose edge lies at R: 15.6 mₑ in the ab plane and over 100000 along c, with a harmonic mean of 23.4. Their density-of-states mass, with all bands and valleys, is 31.3 mₑ. At the edge's own wavevector, the next band of its spin lies 4.76 eV lower. Among the states within 0.1 eV of the edge, that vertical distance falls to about 4.47 eV.", "HSE06 puts the valence top at X, so the holes' masses may differ from these.", "The remaining notes are on the crystal's structure and ground state.", "The crystal lies 15 meV per atom above another structure of this formula, one built by analogy with a form of CsTiF₄, in space group P4/nmm.", "In rougher runs, whose k-points may differ, another magnetic order lies only 1.9 meV per Ti above the one that is given, and has a gap in r²SCAN+U that is about 0.4 eV narrower."], "on_the_method": {"known_error": "We have no test on magnets or on bands as narrow as its electrons' and holes', whose masses depend strongly on the functional and the U, and whose real carriers often hop as small polarons."}}, "run_times": {"this_property": ["r²SCAN+U single point with band energies, 4 runs (12 atoms, 192 k-points, spin-polarised): from 10 s (bands at 46 k-points) to 27 s (bands at 320 k-points) on 16 vCPUs, summing to 76 s.", "r²SCAN+U single point with band energies (12 atoms, 192 k-points, bands at 1 k-point, spin-polarised): 20 s on 4 vCPUs (Intel Xeon).", "BoltzTraP2, band interpolation and Boltzmann transport (12 atoms, 6 bands, 290 irreducible k-points): 4 s on 4 vCPUs (AMD EPYC).", "Together these used 22 vCPU-minutes."]}}